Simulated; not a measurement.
{"formula": "PdCu4Zn4", "space_group": "I4/mmm", "property": "electric field gradients and quadrupole couplings", "method": {"name": "r²SCAN", "program": "our DFT code", "known_error": "In our tests on 74 crystals, 83 quadrupole couplings of various elements lay typically 10% from the measured ones, and within 25% four times in five, though small ones can be far off."}, "notes": ["The gradients are for atoms at rest. Vzz is the tensor's principal value of largest size. A coupling is the size of eQVzz/h, for the isotope's tabulated quadrupole moment Q (Stone, IAEA, INDC(NDS)-0833, 2021).", "The gradient at Pd is what is left of large parts that cancel. In our repeats of gradients over 0.3 × 10²¹ V/m² that passed our other checks, our DFT code's and VASP's sizes differed by over a quarter at 3 of 36 sites of Pd and 12 of 55 of Pt."], "caution": "Some of these results are doubtful; see the notes after them.", "structure": {"cell": {"a": 7.924, "c": 3.654}, "sites": [["Pd", "2a", 0, 0, 0], ["Cu", "8i", 0.3401, 0, 0], ["Zn", "8h", 0.3306, 0.3306, 0]], "relaxed_in": "r²SCAN", "starting_structure": "a calculated one from the Alexandria database"}, "values": {"sites": {"Pd": {"Vzz_1e21_V_per_m2": 3.62, "asymmetry": 0.0, "isotope": "105Pd", "quadrupole_coupling_size_MHz": 57.8, "highest_NQR_line_MHz": 17.3}, "Cu": {"Vzz_1e21_V_per_m2": -1.94, "asymmetry": 0.55, "Vzz_axis": "at right angles to c (along its bonds to Cu and Pd)", "isotope": "63Cu", "quadrupole_coupling_size_MHz": 10.3, "highest_NQR_line_MHz": 5.41}, "Zn": {"Vzz_1e21_V_per_m2": 0.73, "asymmetry": 0.94, "isotope": "67Zn", "quadrupole_coupling_size_MHz": 2.15, "highest_NQR_line_MHz": 0.574}}}, "ground_state": {"method": "r²SCAN", "program": "our DFT code", "energy_above_hull_meV_per_atom": 35, "magnetic_order": "none"}, "notes_on_the_results": {"notes": ["By Löwdin's projections, Cu's d orbitals hold 9.82 electrons, and dxy + dx²−y² − (dxz + dyz)/2 − dz² is 0.00, with z along the axis of Vzz. These counts move charge from anions to cations, so they compare only between sites with like neighbours, and to about 0.03 electron. A positive imbalance makes Vzz more positive, but uneven p orbitals, which aren't counted, often outweigh it.", "At Pd and Zn, a coarser mesh of k-points may change the gradient by up to a quarter, or by 0.04 × 10²¹ V/m² where it is small.", "Where the asymmetry is near 1, Vzz's sign and axis say little."]}, "run_times": {"this_property": ["Our DFT code, r²SCAN single point with electric field gradients (9 atoms, 3,993 k-points): 22 s on 16 vCPUs (AMD EPYC).", "Our DFT code, r²SCAN single point with electric field gradients (9 atoms, 1,536 k-points): 43 s on 4 vCPUs (Intel Xeon).", "Our DFT code, r²SCAN single point (9 atoms, 1,029 k-points): 40 s on 4 vCPUs (AMD EPYC).", "Together these used 11 vCPU-minutes."]}}